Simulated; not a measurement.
{"formula": "BaAgAsTe3", "space_group": "P2_1/m", "property": "band gap under pressure", "method": {"name": "r²SCAN+rVV10, from cells of slightly less and more volume with the shape and atoms relaxed, at 0 K", "program": "dft", "known_error": "In our tests of r²SCAN on nine mostly stiff crystals without moments, the gap's dE/d ln V was on average 1.0 eV from the measured one and its dE/dP 7 meV per GPa, though a soft crystal's error per GPa can be many times that."}, "notes": ["The slopes leave out spin–orbit coupling, which can change them.", "The remaining notes are on the crystal's structure and ground state.", "r²SCAN+rVV10 puts Cu's and Ag's filled d levels too high, so such a compound's gap is typically 0.6 to 1.1 eV too narrow, and can close."], "caution": "Some of these results are doubtful; see the notes after them.", "values": {"gap_slope_with_pressure_meV_per_GPa": null, "gap_slope_with_log_volume_eV": null, "least_direct_gap_slope_with_log_volume_eV": null, "hydrostatic_bulk_modulus_GPa": null}, "structure": {"cell": {"a": 8.475, "b": 4.437, "c": 10.181, "beta": 106.82}, "sites": [["Ag", "2e", 0.0761, 0.25, 0.0918], ["Ba", "2e", 0.225, 0.25, 0.7827], ["As", "2e", 0.6803, 0.25, 0.6315], ["Te", "2e", 0.1023, 0.25, 0.3832], ["Te", "2e", 0.5459, 0.25, 0.3562], ["Te", "2e", 0.7265, 0.25, 0.95]], "relaxed_in": "r²SCAN+rVV10", "starting_structure": "a calculated one from the Alexandria database"}, "ground_state": {"method": "r²SCAN+rVV10", "program": "dft", "energy_above_hull_meV_per_atom": 66, "band_gap_eV": 0.31, "band_gap_with_spin_orbit_eV": 0.24, "magnetic_order": "none"}, "notes_on_the_results": {"notes": ["Under pressure the cell's shape doesn't follow smoothly, so the numbers that follow may be far off, and don't count as results. With 1% less and more volume (steps of 0.01 in ln V), and the shape and atoms relaxed, the pressure changes by +0.84 and −0.55 GPa, which is a bulk modulus of 69.8 GPa. Each 1% of volume changes a by −0.61%, b by 0.23% and c by 1.60%, and the angles too. The r²SCAN+rVV10 gap changes by −10 meV when squeezed and by +19 meV when stretched. Those make no single slope. The squeezed side alone gives a dE/d ln V of 1.03 eV and the stretched side 1.87, and neither counts as a result. The least direct gap changes by −25 meV when squeezed and by +34 meV when stretched. Those make no single slope. The squeezed side alone gives a dE/d ln V of 2.51 eV and the stretched side 3.41, and neither counts as a result.", "Its elastic constants didn't settle whether the structure is mechanically stable, and these results are for it with its symmetry kept."]}, "run_times": {"this_property": ["r²SCAN+rVV10 relaxation in a fixed cell, 9 runs (12 atoms, 120 k-points): from 17 s (6 steps) to 42 s (8 steps) on 16 vCPUs (AMD EPYC), summing to 4.4 min.", "r²SCAN+rVV10 single point with band energies, 3 runs (12 atoms, 60 k-points, bands at 34 k-points): 10 to 12 s each on 16 vCPUs (AMD EPYC), summing to 33 s.", "Together these used 79 vCPU-minutes."]}}